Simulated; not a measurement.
{"formula": "Mo2CrIr5", "space_group": "Amm2", "property": "Bader charges", "method": {"name": "r²SCAN, with Bader's analysis of the density", "program": "our DFT code", "known_error": "In our tests on over 100 crystals, our DFT code's and VASP's mean charges of an element differed by 0.01 e in the median, and by about 0.3 e at most, in perchlorates, where our DFT code's match a calculation with all the electrons."}, "notes": ["Sites are numbered by element in the order of the structure's list, and are given only where an element's atoms differ by 0.05 e or more.", "A Bader charge is not an oxidation state: in a salt it's usually smaller, and in an alloy it also counts how the atoms share the space.", "Our own script averages the atoms' charges, and gives any maximum of the density on a bond between two like atoms of a non-metal or metalloid to those atoms.", "Electrons between the atoms, as in an electride, count as an atom's unless the density has a maximum there.", "The values leave out spin–orbit coupling.", "The remaining notes are on the crystal's structure and ground state.", "r²SCAN puts the magnetic metals Cr, Fe and Co too low in energy beside many of their compounds, so one that has been made can seem unstable, most of all where that element is among its competing phases.", "r²SCAN can give a metal moments that are too large, or that the real one lacks, and can choose the wrong order."], "structure": {"cell": {"a": 4.372, "b": 5.466, "c": 9.54}, "sites": [["Mo", "2a", 0, 0, 0], ["Mo", "2a", 0, 0, 0.4991], ["Cr", "2b", 0.5, 0, 0.1713], ["Ir", "2b", 0.5, 0, 0.6649], ["Ir", "4d", 0, 0.2487, 0.2427], ["Ir", "4e", 0.5, 0.2504, 0.9132]], "relaxed_in": "r²SCAN", "starting_structure": "a calculated one, made by putting other elements into a structure from the Materials Project or the Crystallography Open Database and relaxing it with the learned potential PET-OMat"}, "values": {"mean_charges_e": {"Mo": 0.95, "Cr": 1.02, "Ir": -0.58}, "charges_of_unlike_sites_e": {"Mo1": 0.87, "Mo2": 1.03, "Ir1": -0.35, "Ir2": -0.64, "Ir3": -0.65}, "mean_basin_volumes_Å3": {"Mo": 12.2, "Cr": 9.2, "Ir": 16.1}}, "ground_state": {"method": "r²SCAN", "program": "our DFT code", "energy_above_hull_meV_per_atom": 47, "magnetic_order": "antiferromagnetic"}, "run_times": {"this_property": ["Our DFT code, r²SCAN single point with Bader charges (16 atoms, 480 k-points, spin-polarised): 55 s on 16 vCPUs (AMD EPYC)."]}}